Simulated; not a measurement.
{"formula": "Zr2PtGe", "space_group": "P2_1/m", "property": "orbital make-up of the electronic states", "method": {"name": "r²SCAN, with Löwdin's projections of the states", "program": "our DFT code", "known_error": "In our tests on 61 crystals, our DFT code and VASP agreed within 0.05 eV on a centre and 1 point on a share nine times in ten, but another choice of orbitals often changes a share by 10 to 60% of itself, and typically moves a centre by 0.1 eV, or by 0.3 for an early metal's d and 0.7 for a metal's p."}, "notes": ["Our DFT code projects the states on free atoms' orbitals, made orthogonal by Löwdin's method, and our own script averages over energy, so counts and shares are approximate.", "A shell's centre is the mean energy of the middle 80% of its filled states, over all its element's atoms, and its marks are the means around their 10% and 90% points. Its count includes its share of the bonds, so a formally empty shell has one too.", "Energies are from the Fermi level, and states are counted down to −12 eV, or −17 for Zr 4d, Ge 4s and Ge 4p. A shell may have gaps between its marks, so its centre is a mean and needn't be a level. Weight in a distant band can pull a mark far out, and the centre too.", "Densities of states are of both spins, and are converged to about 5%, except beside narrow peaks and in dips. Those at the Fermi level are averaged over about 0.1 eV, so beside a steep edge they take in its tail.", "The rest of the states lies in shells that aren't named, such as most elements' outer s, or in no orbital, as between the atoms. Most metals' empty p shells aren't projected on, so their neighbours' counts and shares take in part of that weight.", "These states are calculated without spin–orbit coupling, which would split Pt 5d."], "structure": {"cell": {"a": 5.473, "b": 3.906, "c": 7.735, "beta": 110.06}, "sites": [["Zr", "2e", 0.2018, 0.25, 0.4229], ["Zr", "2e", 0.724, 0.25, 0.9315], ["Pt", "2e", 0.1312, 0.25, 0.8], ["Ge", "2e", 0.6228, 0.25, 0.2975]], "relaxed_in": "r²SCAN", "starting_structure": "a calculated one from the Alexandria database"}, "values": {"filled_shells": {"Zr 4d": {"electrons_per_atom": 3.0, "centre_eV": -2.23, "lower_mark_eV": -5.5, "upper_mark_eV": -0.2}, "Pt 5d": {"electrons_per_atom": 8.8, "centre_eV": -4.18, "lower_mark_eV": -5.1, "upper_mark_eV": -2.6}, "Ge 4s": {"electrons_per_atom": 1.4, "centre_eV": -8.98, "lower_mark_eV": -10.0, "upper_mark_eV": -3.7}, "Ge 4p": {"electrons_per_atom": 3.2, "centre_eV": -2.95, "lower_mark_eV": -5.5, "upper_mark_eV": -0.8}}, "states_at_the_fermi_level_per_eV_per_atom": 0.66, "mean_states_per_eV_per_atom_in_ranges_from_the_fermi_level": {"−1.5 to 0 eV": 0.72, "−0.3 to 0 eV": 0.89, "0 to 0.3 eV": 0.57, "0 to 1.5 eV": 0.59}, "shares_at_the_fermi_level_percent": {"Zr 4d": 71, "Ge 4p": 9, "Pt 5d": 9, "Ge 4s": 1, "the rest": 11}, "states_at_the_fermi_level_per_eV_per_atom_of_its_element": {"Zr 4d": 0.93, "Pt 5d": 0.23, "Ge 4s": 0.016, "Ge 4p": 0.24}}, "ground_state": {"method": "r²SCAN", "program": "our DFT code", "energy_above_hull_meV_per_atom": 54, "magnetic_order": "none"}, "notes_on_the_results": {"notes": ["Within 1.5 eV of the Fermi level the density of states, per eV and atom and averaged over about 0.1 eV, is highest (0.97) at −0.25 eV. It stays above half of that from −0.78 to +0.53 eV. Within 1.5 eV of the Fermi level it is lowest (0.45) at −0.85 eV."]}, "run_times": {"this_property": ["Our DFT code, r²SCAN single point with density of states (8 atoms, 315 k-points, 1,989-point k-mesh for the density of states): 58 s on 16 vCPUs (Intel Xeon)."]}}